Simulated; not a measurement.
{"formula": "Nd2Sn2O7", "space_group": "Fd-3m", "property": "lattice thermal conductivity", "of": {"temperature_K": 300}, "method": {"name": "the phonons' Boltzmann equation with three-phonon, four-phonon and isotope scattering, and wave-like tunnelling between branches, on forces from r²SCAN", "program": "Our DFT code, phono3py 4.13 and FourPhonon 1.3, with our own scripts for the force constants", "known_error": "In our test of r²SCAN near 300 K on 44 crystals that are bonded in three dimensions, it lay typically 13% above single crystals' measured values and 50% above polycrystals', and one in ten was off by a factor of 2."}, "notes": ["The crystal is taken as perfectly ordered, and any mixing of its elements on one kind of site, as in a solid solution, would usually lower the conductivity, and greatly if their masses differ widely.", "The conductivity is a mean over directions, for the perfect lattice as it is at 0 K, whether or not that survives to this temperature.", "The force constants were fitted to the forces in 32 randomly displaced supercells, with Born charges found by perturbation theory in our DFT code with r²SCAN.", "The strongest bonds set the cubic forces' share, which says little of a loosely held atom.", "The carriers' medians are weighted by the heat that each mode carries, and that of the free path needn't be the product of the other two. These medians follow whichever modes still carry the heat, so more scattering can raise them.", "Branches are counted from the lowest at each wavevector.", "The phonons' mesh has 343 wavevectors, and a listed mode's share of the heat is that of all its equivalent wavevectors together. The modes nearest Γ also stand for the longer waves that the mesh misses, so their shares, and those of the lowest frequencies, depend on the mesh.", "Tunnelling between branches is in the conductivity, and is left out of the shares of the heat and of the medians.", "The 4f levels of Nd, which scatter phonons and hold heat in a real crystal, are left out.", "Wavevectors q are in the reciprocal axes of the conventional cell.", "Our tests of these vibrations against measurement had no crystal with a partly filled 4f shell in the core.", "The values leave out spin–orbit coupling.", "The remaining notes are on the crystal's structure and ground state.", "Nd is calculated as trivalent, with its 4f electrons held in the core, so their moment and levels are left out. Its PAW file is pslibrary's, regenerated with an added f projector that was set by agreement with VASP.", "The gap in r²SCAN is usually too narrow, but the 4f levels that are left out, above all Pr's and Tb's, can really lie inside a wide gap, and make the real one narrower still.", "The ground state's values with spin–orbit coupling are our DFT code's without it, plus the changes that VASP finds in r²SCAN, since our DFT code can't add it with our PAW files that hold 4f electrons in the core."], "values": {"conductivity_W_per_m_K": 5.7, "isotopically_pure_conductivity_W_per_m_K": 5.7, "conductivity_in_100_nm_grains_W_per_m_K": 3.1, "frequency_below_which_heat_is_carried_in_100_nm_grains_cm-1": {"50%": 69, "90%": 233}, "percent_of_heat_by_the_lowest_three_branches_in_100_nm_grains": 52, "lattice_thermal_diffusivity_mm2_per_s": 2.4, "isochoric_heat_capacity_MJ_per_m3_K": 2.4, "heat_carriers": {"median_free_path_nm": 93, "median_speed_km_per_s": 3.4, "median_lifetime_ps": 26, "percent_of_heat_capacity_that_carries_half_the_heat": 0.23}, "frequency_below_which_heat_is_carried_cm-1": {"50%": 52, "90%": 171}, "percent_of_heat_by_frequency_cm-1": {"0 to 50": 35, "50 to 75": 38, "75 to 100": 9, "100 to 125": 4, "125 to 150": 2, "150 to 175": 3, "175 to 200": 2, "200 to 225": 1, "225 to 250": 2, "over 250": 4}, "percent_of_heat_by_branch": {"1": 25, "2": 24, "3": 24, "4": 0, "5": 1, "6": 7, "7 to 66": 19}, "modes_that_carry_the_most_heat": [{"branch": 3, "at": "q = (1/7, 1/7, 1/7)", "equivalent_wavevectors": 8, "frequency_cm-1": 51, "speed_km_per_s": 6.4, "lifetime_ps": 26, "percent_of_heat": 12.0}, {"branch": 1, "at": "q = (1/7, 1/7, 1/7)", "equivalent_wavevectors": 8, "frequency_cm-1": 28, "speed_km_per_s": 3.4, "lifetime_ps": 88, "percent_of_heat": 11.4}, {"branch": 2, "at": "q = (1/7, 1/7, 1/7)", "equivalent_wavevectors": 8, "frequency_cm-1": 28, "speed_km_per_s": 3.4, "lifetime_ps": 88, "percent_of_heat": 11.4}, {"branch": 3, "at": "q = (2/7, 0, 0)", "equivalent_wavevectors": 6, "frequency_cm-1": 58, "speed_km_per_s": 6.2, "lifetime_ps": 38, "percent_of_heat": 11.4}, {"branch": 1, "at": "q = (2/7, 2/7, 0)", "equivalent_wavevectors": 12, "frequency_cm-1": 43, "speed_km_per_s": 3.0, "lifetime_ps": 39, "percent_of_heat": 4.4}, {"branch": 2, "at": "q = (3/7, 1/7, 1/7)", "equivalent_wavevectors": 24, "frequency_cm-1": 52, "speed_km_per_s": 3.1, "lifetime_ps": 16, "percent_of_heat": 3.6}, {"branch": 6, "at": "q = (3/7, 1/7, 1/7)", "equivalent_wavevectors": 24, "frequency_cm-1": 93, "speed_km_per_s": 5.4, "lifetime_ps": 4.8, "percent_of_heat": 3.3}, {"branch": 1, "at": "q = (3/7, 1/7, 1/7)", "equivalent_wavevectors": 24, "frequency_cm-1": 52, "speed_km_per_s": 3.0, "lifetime_ps": 14, "percent_of_heat": 2.9}], "heat_capacity_weighted_anharmonic_linewidth_percent_of_frequency": 2.6, "cubic_forces_at_classical_thermal_displacements_percent_of_harmonic": 14, "four_phonon_percent_of_heat_carrying_phonons_scattering": 9, "tunnelling_percent_of_conductivity": 7}, "structure": {"origin_choice": 2, "cell": {"a": 10.616}, "sites": [["Nd", "16c", 0, 0, 0], ["Sn", "16d", 0.5, 0.5, 0.5], ["O", "8a", 0.125, 0.125, 0.125], ["O", "48f", 0.4175, 0.125, 0.125]], "relaxed_in": "r²SCAN", "starting_structure": "a calculated one from the Materials Project"}, "ground_state": {"method": "r²SCAN", "program": "our DFT code", "energy_above_hull_meV_per_atom": 0, "magnetic_order_without_4f_moments": "none"}, "notes_on_the_results": {"notes": ["The conductivity would be 10% higher without four-phonon scattering, and unchanged in the relaxation-time approximation.", "Our own correction for the longest sound waves, which phono3py's mesh samples poorly, gives 21% of the conductivity.", "The grains' walls are taken to scatter every phonon. The conductivity in grains includes 0.41 W/(m K) of tunnelling, which was calculated again with the walls' scattering added to the modes' widths.", "Tunnelling isn't calculated again for the mean values without four-phonon scattering and with one isotope of each element, but is held at 0.41 W/(m K).", "By the fitted force constants, the lowest optical mode at Γ is 64 cm⁻¹, with 99% of its kinetic energy on Nd; and the lowest mode of the waves that double the cell, at L, is 67 cm⁻¹, moving the atoms mostly across the wavevector, with 100% of its kinetic energy on Nd. A mode can be low because its atoms are heavy, so these shares needn't show which atom is held most loosely.", "A separate calculation of its harmonic spectrum, by frozen waves, found no imaginary mode at its own wavevectors."]}, "run_times": {"this_property": ["Drawing of randomly displaced supercells: 1 s on 4 vCPUs (AMD EPYC).", "Our DFT code, r²SCAN single point, 24 runs: from 11 s (110 atoms, 2 k-points) to 32 s (110 atoms, 2×2×2 k-mesh) on 16 vCPUs (AMD EPYC), summing to 6.3 min.", "Our DFT code, r²SCAN single point, 12 runs: from 21 s (88 atoms, 2 k-points) to 28 s (66 atoms, 4 k-points) on 4 vCPUs (AMD EPYC), summing to 5.2 min.", "Our DFT code, r²SCAN DFPT permittivity and Born charges with their ground state (22 atoms, 3×3×3 k-mesh, 4×4×4 k-mesh for the field's response in a reduced basis): 1.8 min on 16 vCPUs (AMD EPYC).", "phono3py and FourPhonon, phonon Boltzmann transport with three-phonon scattering and randomly sampled four-phonon processes, after a fit of force constants to given forces (22 atoms, 343 three-phonon q-points): 75 s on 16 vCPUs (AMD EPYC).", "Together these used 2.9 vCPU-hours."]}}